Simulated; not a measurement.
{"formula": "Ag2HgGeTe2Se2", "space_group": "Fmm2", "property": "Bader charges", "method": {"name": "r²SCAN+rVV10, with Bader's analysis of the density", "program": "our DFT code", "known_error": "In our tests on over 100 crystals, our DFT code's and VASP's mean charges of an element differed by 0.01 e in the median, and by about 0.3 e at most, in perchlorates, where our DFT code's match a calculation with all the electrons."}, "notes": ["A Bader charge is not an oxidation state: in a salt it's usually smaller, and in an alloy it also counts how the atoms share the space.", "Our own script averages the atoms' charges, and gives any maximum of the density on a bond between two like atoms of a non-metal or metalloid to those atoms.", "Electrons between the atoms, as in an electride, count as an atom's unless the density has a maximum there.", "The values leave out spin–orbit coupling.", "The remaining notes are on the crystal's structure and ground state.", "r²SCAN+rVV10 puts Cu's and Ag's filled d levels too high, so such a compound's gap is typically 0.6 to 1.1 eV too narrow, and can close."], "structure": {"cell": {"a": 8.563, "b": 8.821, "c": 12.223}, "sites": [["Ag", "8b", 0.25, 0.25, 0], ["Hg", "4a", 0, 0, 0.2383], ["Ge", "4a", 0, 0, 0.7266], ["Te", "8c", 0, 0.2303, 0.8589], ["Se", "8d", 0.228, 0, 0.6128]], "relaxed_in": "r²SCAN+rVV10", "starting_structure": "a calculated one from the Open Quantum Materials Database"}, "values": {"mean_charges_e": {"Ag": 0.23, "Hg": 0.3, "Ge": 0.74, "Te": -0.21, "Se": -0.54}, "mean_basin_volumes_Å3": {"Ag": 24.1, "Hg": 28.9, "Ge": 18.6, "Te": 37.0, "Se": 30.6}}, "ground_state": {"method": "r²SCAN+rVV10", "program": "our DFT code", "energy_above_hull_meV_per_atom": 43, "magnetic_order": "none"}, "run_times": {"this_property": ["Our DFT code, r²SCAN+rVV10 single point with Bader charges (8 atoms, 400 k-points): 15 s on 16 vCPUs (AMD EPYC)."]}}